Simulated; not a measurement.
{"formula": "Fe2CrO5", "space_group": "Cmcm", "property": "effective masses", "method": {"name": "r²SCAN+U without spin–orbit coupling or phonons, as the bare bands' conductivity masses, averaged over each edge's carriers at 300 K", "program": "The DFT code and BoltzTraP2 26.3.1"}, "notes": ["A carrier's mass is the harmonic mean over directions.", "The distance to the next band is the least at one k-point, among the states within 0.1 eV of the edge.", "The masses are averaged over magnetic domains.", "The moments are held in their order, which a real crystal may have lost at 300 K. Another order, even of nearly the same energy, can halve or double a heavy mass.", "These masses can depend strongly on the U, and with the same U two codes differed by a quarter in one of our tests. Real carriers in such a crystal may hop as small polarons, which are left out.", "The remaining notes are on the crystal's structure and ground state.", "In our tests on oxides, the gap in r²SCAN with a U missed measured ones by 0.5 eV on average, and was about as often too wide as too narrow.", "r²SCAN+U can choose the wrong magnetic order, or give one to a crystal that really has none."], "caution": "Some of these results are doubtful; see the notes after them.", "values": {"electron_mass_mₑ": 15, "electron_masses_by_direction_mₑ": {"along a": 9.1, "along c": 19, "along b": 33}, "electron_density_of_states_mass_mₑ": 13, "effective_density_of_conduction_states_at_300_K_per_cm3": 1.2e+21, "distance_to_the_next_conduction_band_of_its_spin_eV": 0.0, "hole_mass_mₑ": 4.3, "hole_masses_by_direction_mₑ": {"along b": 2.7, "along c": 4.9, "along a": 8.2}, "hole_density_of_states_mass_mₑ": 7.3, "effective_density_of_valence_states_at_300_K_per_cm3": 5e+20, "distance_to_the_next_valence_band_of_its_spin_eV": 0.0}, "structure": {"cell": {"a": 3.676, "b": 9.855, "c": 9.818}, "sites": [["Fe", "8f", 0, 0.1394, 0.0647], ["Cr", "4c", 0, 0.8213, 0.25], ["O", "4c", 0, 0.257, 0.25], ["O", "8f", 0, 0.0499, 0.6188], ["O", "8f", 0, 0.3049, 0.5838]], "relaxed_in": "r²SCAN+U (U = 2.5 eV on Fe and 1 eV on Cr)", "starting_structure": "a calculated one from the Alexandria database"}, "ground_state": {"method": "r²SCAN+U", "program": "dft", "energy_above_hull_meV_per_atom": 82, "magnetic_order": "antiferromagnetic"}, "notes_on_the_results": {"notes": ["The gap of these bands, 0.89 eV, is well under HSE06's, 2.12, but HSE06 can overstate the gaps of such compounds, so either may be the nearer.", "The magnetic cell is twice as large as the crystal's primitive cell. That folds the bands, so the next band can be the same one, brought from another wavevector.", "The remaining notes are on the crystal's structure and ground state.", "Another structure of this formula, one from the Materials Project in space group C2/c, lies 22 meV per atom below the crystal.", "In its magnetic order, a distortion strains the crystal by up to 0.3% and shifts atoms by up to 0.01 Å, which is averaged out in the structure that is given."], "on_the_method": {"known_error": "We have no test on magnets or on bands as narrow as its electrons' and holes', whose masses depend strongly on the functional and the U, and whose real carriers often hop as small polarons."}}, "run_times": {"this_property": ["r²SCAN+U single point with band energies, 6 runs (32 atoms, 120 k-points, spin-polarised): from 34 s (bands at 2 k-points) to 2.8 min (bands at 320 k-points) on 16 vCPUs (AMD EPYC), summing to 11 min.", "BoltzTraP2, band interpolation and Boltzmann transport (32 atoms, 16 bands, 594 irreducible k-points): 17 s on 4 vCPUs (AMD EPYC).", "Together these used 3.0 vCPU-hours."]}}